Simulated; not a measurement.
{"formula": "Ta4SnC2As", "space_group": "P-6m2", "property": "Bader charges", "method": {"name": "r²SCAN, with Bader's analysis of the density", "program": "our DFT code", "known_error": "In our tests on over 100 crystals, our DFT code's and VASP's mean charges of an element differed by 0.01 e in the median, and by about 0.3 e at most, in perchlorates, where our DFT code's match a calculation with all the electrons."}, "notes": ["Sites are numbered by element in the order of the structure's list, and are given only where an element's atoms differ by 0.05 e or more.", "A Bader charge is not an oxidation state: in a salt it's usually smaller, and in an alloy it also counts how the atoms share the space.", "Our own script averages the atoms' charges, and gives any maximum of the density on a bond between two like atoms of a non-metal or metalloid to those atoms.", "Electrons between the atoms, as in an electride, count as an atom's unless the density has a maximum there.", "The values leave out spin–orbit coupling.", "The remaining notes are on the crystal's structure and ground state.", "r²SCAN puts grey tin, the reference for Sn, about 0.1 eV per atom too far below white tin, the metal (against the real difference in Mehl et al., arXiv:2010.07168). So a metal's formation energy can be about 0.1 eV too high for each Sn atom, as our fit to measured intermetallics also finds, with a wide scatter. That changes its energy above the hull only where elemental Sn is a competing phase."], "values": {"mean_charges_e": {"Ta": 1.49, "Sn": -0.7, "C": -2.02, "As": -1.22}, "charges_of_unlike_sites_e": {"Ta1": 1.6, "Ta2": 1.37}, "mean_basin_volumes_Å3": {"Ta": 13.2, "Sn": 24.0, "C": 11.7, "As": 19.7}}, "structure": {"cell": {"a": 3.303, "c": 12.673}, "sites": [["Ta", "2g", 0, 0, 0.355], ["Ta", "2h", "1/3", "2/3", 0.1792], ["Sn", "1a", 0, 0, 0], ["C", "2i", "2/3", "1/3", 0.2646], ["As", "1d", "1/3", "2/3", 0.5]], "relaxed_in": "r²SCAN", "starting_structure": "a calculated one from the Open Quantum Materials Database"}, "ground_state": {"method": "r²SCAN", "program": "our DFT code", "energy_above_hull_meV_per_atom": 80, "magnetic_order": "none"}, "run_times": {"this_property": ["Our DFT code, r²SCAN single point with Bader charges (8 atoms, 900 k-points): 41 s on 4 vCPUs (AMD EPYC)."]}}